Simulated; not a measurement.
{"material": "amorphous Si₃₇B₃₃Al₃₀ oxide", "family": "silicate glasses and oxynitrides", "design": {"base": "Si", "second": "Al", "second_percent": 30, "third": "B", "third_percent": 33, "fourth": null, "fourth_percent": 0, "nitrogen": 0}, "nominal_atomic_percent": {"Al": 11.17, "B": 12.29, "O": 62.76, "Si": 13.78}, "method": "One cell of this glass, which learned potentials quenched from the melt and DFT then relaxed. One cell's values scatter about the glass's. Springs kept the hot anions from pairing. So fast a quench leaves more disorder than a real glass has, and the composition may really crystallise or unmix. VASP then calculated the cells in r²SCAN+rVV10 at one k-point, without spin. A cell counts as relaxed if no force is over 0.15 eV/Å. A learned potential proposes how the ions follow a strain or a field, and directions in which it slides are pinned. That can leave one cell's modulus a fifth too high. The moduli are Voigt's averages, an upper bound. Neighbours are counted within 1.32 times the cation's usual distance to its three nearest anions, and their means are over the cations. The mean bond length averages each kind of bond's median. The formation energy is from the elements' crystals and molecules, whose runs had their own cutoff and k-meshes, with no correction. The electrons' responses are plain r²SCAN's. The spectrum is of independent electrons on a finer mesh, with the empty bands raised by HSE06's shift. Tauc's line is fitted where α is 30,000 to 200,000 per cm, and no gap is given where it ends well below the cells' lowest transitions. The index is at 633 nm, from ε∞ in a finite field, with that spectrum's dispersion.", "check_against_measurements": {"summary": "Against measurements on dense films and bulk glasses of oxides and oxynitrides, this method's mean error, and its root-mean-square error in a change, were: density 1% low and 5% (45 cases); Young's modulus 18% low and 21% (29 cases); index 1% high and 3% (34 cases); dielectric constant κ 3% low and 37% (76 cases); Tauc gap 13% low and 23% (31 cases, and 1 with no value). Over amorphous materials of all sorts, they were 1% high and 2% for 50 bond lengths, and 1% high and 13% for 53 coordination numbers. No formation energy or thermal conductivity was compared.", "properties": {"density": {"bar": "met", "least_change_taken_as_resolved": "12%"}, "Young's modulus": {"bar": "missed, with an error in a change of 21% (23% among films), against a bar of 11% and 64% for predicting no change", "least_change_taken_as_resolved": "26%"}, "refractive index": {"bar": "missed, with an error in a change of 4.1% among films, against a bar of 3.5% and 19% for predicting no change", "least_change_taken_as_resolved": "7%"}, "dielectric constant κ": {"bar": "missed, with an error in a change of 37% (45% among films), against a bar of 15% and 90% for predicting no change", "least_change_taken_as_resolved": "57%"}, "Tauc gap": {"bar": "missed, with an error in a change of 23%, against a bar of 9% and 39% for predicting no change", "least_change_taken_as_resolved": "26%"}, "mean bond length": {"bar": "missed, with an error in a change of 2.7% among films, against a bar of 2% and 22% for predicting no change", "least_change_taken_as_resolved": "4%"}, "mean coordination number": {"bar": "missed, with an error in a change of 13% (15% among films), against a bar of 10% and 69% for predicting no change", "least_change_taken_as_resolved": "17%"}}}, "atoms_in_the_cell": {"Al": 12, "B": 12, "O": 64, "Si": 14}, "density_g_per_cm3": 2.449, "youngs_modulus_gpa": 68.523, "mean_coordination": 3.737, "mean_bond_length_angstrom": 1.599, "formation_energy_ev_per_atom": -2.874, "bulk_modulus_gpa": 45.896, "shear_modulus_gpa": 27.384, "failures": [], "structure_from_the_learned_potential": {"cubic_cell_side_angstrom": 10.834, "positions_angstrom": {"Al": [[5.338, 3.089, 0.701], [0.589, 1.404, 6.84], [1.503, 5.257, 3.964], [10.454, 10.737, 9.376], [6.902, 3.766, 3.167], [5.829, 1.866, 5.605], [3.911, 7.289, 10.726], [6.629, 5.591, 9.617], [3.542, 5.864, 6.422], [8.364, 7.76, 5.08], [0.304, 4.475, 0.859], [5.988, 9.861, 6.223]], "B": [[4.25, 0.638, 1.145], [2.219, 2.88, 10.382], [2.45, 8.432, 6.531], [2.785, 3.731, 1.923], [5.787, 7.206, 5.032], [5.786, 4.345, 7.377], [10.595, 1.067, 2.763], [8.163, 1.353, 6.335], [9.305, 5.142, 4.377], [9.285, 2.634, 4.291], [5.59, 6.426, 2.674], [1.427, 4.09, 6.418]], "O": [[2.721, 7.222, 7.023], [0.104, 8.544, 2.081], [1.236, 4.738, 7.607], [10.672, 9.183, 8.362], [6.222, 5.276, 2.6], [2.516, 6.652, 3.621], [10.262, 2.171, 3.506], [2.325, 4.795, 5.574], [5.873, 9.252, 7.868], [4.777, 1.519, 0.266], [0.846, 2.942, 6.081], [4.335, 4.845, 7.752], [8.612, 8.08, 9.629], [5.806, 3.275, 6.633], [8.423, 6.043, 4.772], [4.101, 3.641, 1.797], [3.441, 9.376, 6.389], [7.044, 3.18, 1.368], [3.02, 0.035, 0.961], [0.601, 10.316, 10.72], [2.997, 3.318, 9.385], [1.174, 8.754, 6.114], [8.158, 1.661, 7.655], [0.199, 4.641, 9.986], [10.564, 1.502, 8.51], [2.005, 3.958, 2.964], [6.124, 2.563, 4.066], [3.484, 9.041, 3.084], [10.438, 0.046, 6.327], [2.164, 0.769, 7.036], [3.177, 5.904, 9.998], [7.93, 5.145, 10.642], [5.701, 7.083, 9.785], [10.2, 6.474, 8.223], [4.015, 8.816, 9.904], [5.308, 4.321, 10.155], [8.923, 2.104, 5.474], [8.535, 9.201, 1.167], [8.795, 8.555, 3.641], [0.871, 1.156, 1.975], [7.166, 0.539, 5.888], [5.464, 9.981, 4.551], [9.799, 10.816, 2.816], [3.156, 0.381, 4.485], [8.635, 3.87, 3.919], [1.657, 1.686, 10.328], [0.536, 5.979, 1.674], [9.337, 8.434, 6.324], [5.733, 7.342, 3.654], [4.865, 0.356, 2.33], [2.404, 7.699, 1.106], [4.552, 6.877, 1.728], [6.505, 9.496, 10.395], [9.601, 3.894, 7.946], [8.529, 2.631, 10.041], [4.782, 0.704, 6.48], [1.96, 3.645, 0.719], [8.808, 10.683, 9.815], [4.994, 6.306, 5.622], [6.745, 5.038, 7.977], [0.272, 7.579, 10.401], [10.643, 5.191, 4.373], [6.69, 8.05, 5.677], [9.652, 3.728, 1.317]], "Si": [[3.291, 0.158, 6.111], [8.342, 3.713, 0.413], [1.536, 0.519, 0.636], [4.269, 10.365, 3.596], [9.508, 9.261, 2.444], [3.23, 7.582, 2.565], [0.74, 7.457, 1.094], [3.883, 4.657, 9.343], [10.6, 9.318, 6.625], [9.179, 2.473, 8.585], [10.717, 4.953, 8.475], [10.118, 7.771, 9.154], [5.523, 8.754, 9.331], [8.098, 9.42, 10.478]]}}, "structure_relaxed_by_dft": {"cubic_cell_side_angstrom": 10.825, "positions_angstrom": {"Al": [[5.355, 3.071, 0.67], [0.598, 1.396, 6.843], [1.508, 5.245, 3.97], [10.453, 10.726, 9.373], [6.894, 3.757, 3.151], [5.824, 1.871, 5.599], [3.897, 7.286, 10.719], [6.632, 5.603, 9.608], [3.535, 5.855, 6.421], [8.355, 7.763, 5.082], [0.301, 4.48, 0.854], [6.009, 9.863, 6.212]], "B": [[4.268, 0.63, 1.126], [2.202, 2.889, 10.383], [2.43, 8.411, 6.532], [2.802, 3.729, 1.923], [5.774, 7.213, 5.031], [5.79, 4.348, 7.367], [10.6, 1.074, 2.755], [8.171, 1.344, 6.32], [9.303, 5.14, 4.368], [9.291, 2.638, 4.28], [5.579, 6.418, 2.669], [1.43, 4.075, 6.414]], "O": [[2.696, 7.2, 7.031], [0.096, 8.55, 2.095], [1.235, 4.724, 7.605], [10.663, 9.176, 8.36], [6.217, 5.269, 2.594], [2.501, 6.655, 3.628], [10.28, 2.178, 3.507], [2.329, 4.785, 5.574], [5.859, 9.247, 7.854], [4.817, 1.495, 0.241], [0.849, 2.925, 6.079], [4.331, 4.844, 7.742], [8.583, 8.073, 9.603], [5.803, 3.272, 6.63], [8.426, 6.054, 4.758], [4.114, 3.61, 1.757], [3.42, 9.354, 6.392], [7.044, 3.178, 1.36], [3.036, 0.029, 0.931], [0.603, 10.299, 10.716], [2.996, 3.319, 9.39], [1.153, 8.734, 6.103], [8.164, 1.651, 7.641], [0.191, 4.622, 9.974], [10.563, 1.502, 8.508], [2.06, 3.959, 2.99], [6.115, 2.563, 4.06], [3.476, 9.04, 3.071], [10.422, 0.05, 6.33], [2.165, 0.752, 7.049], [3.173, 5.898, 9.991], [7.933, 5.145, 10.628], [5.689, 7.084, 9.781], [10.19, 6.467, 8.212], [3.995, 8.812, 9.891], [5.318, 4.318, 10.135], [8.911, 2.102, 5.453], [8.524, 9.167, 1.16], [8.781, 8.588, 3.662], [0.905, 1.135, 1.993], [7.166, 0.53, 5.876], [5.453, 9.958, 4.549], [9.767, 0.012, 2.777], [3.145, 0.373, 4.489], [8.625, 3.871, 3.904], [1.64, 1.692, 10.335], [0.524, 5.977, 1.681], [9.313, 8.425, 6.341], [5.719, 7.334, 3.65], [4.858, 0.361, 2.332], [2.387, 7.696, 1.106], [4.533, 6.867, 1.723], [6.488, 9.494, 10.387], [9.582, 3.891, 7.928], [8.522, 2.628, 10.03], [4.786, 0.699, 6.468], [1.948, 3.659, 0.732], [8.808, 10.673, 9.814], [4.983, 6.314, 5.629], [6.742, 5.056, 7.966], [0.248, 7.574, 10.401], [10.644, 5.167, 4.384], [6.686, 8.054, 5.672], [9.651, 3.718, 1.319]], "Si": [[3.292, 0.147, 6.116], [8.341, 3.711, 0.413], [1.547, 0.509, 0.639], [4.264, 10.358, 3.595], [9.486, 9.274, 2.444], [3.214, 7.58, 2.564], [0.723, 7.461, 1.102], [3.886, 4.654, 9.333], [10.58, 9.308, 6.628], [9.175, 2.468, 8.576], [10.703, 4.946, 8.464], [10.096, 7.764, 9.143], [5.506, 8.753, 9.319], [8.082, 9.412, 10.467]]}}, "run_times": ["melt and quench on the learned potential PET-MAD-S 1.6, 2 runs (102 atoms): 6,199 to 6,276 s each on 4 vCPUs (AMD EPYC).", "r²SCAN+rVV10 relaxation in VASP, 6 runs (102 atoms): 291 to 1,932 s each on 16 vCPUs (AMD EPYC).", "r²SCAN response to a field in VASP, 4 runs (102 atoms): 893 to 1,810 s each on 16 vCPUs (AMD EPYC, Intel Xeon).", "r²SCAN+rVV10 force constants in VASP, 4 runs (102 atoms): 362 to 651 s each on 16 vCPUs (AMD EPYC, Intel Xeon).", "r²SCAN+rVV10 elastic constants in VASP, 6 runs (102 atoms): 612 to 1,206 s each on 16 vCPUs (AMD EPYC, Intel Xeon).", "HSE06 levels in VASP, 4 runs (102 atoms): 95 to 180 s each on 16 vCPUs (AMD EPYC, Intel Xeon).", "r²SCAN optical spectrum in VASP, 4 runs (102 atoms): 381 to 806 s each on 16 vCPUs (AMD EPYC, Intel Xeon).", "melt and quench on the learned potential PET-MAD-S 1.6 (with VASP's single points, to correct its pressure), 4 runs (102 atoms): 8,224 to 8,435 s each on 4 vCPUs (AMD EPYC)."]}